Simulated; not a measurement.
{"formula": "PdSeO3", "space_group": "C2/m", "property": "Seebeck coefficient against doping and temperature", "of": {"carriers": "holes"}, "method": {"name": "Boltzmann equation at a constant relaxation time, on r²SCAN's bands with spin–orbit coupling and without rVV10", "program": "The DFT code and BoltzTraP2 26.3.1", "known_error": "In our tests on 18 doped crystals with gaps under 1 eV in r²SCAN, it missed 76 measured coefficients by 24 μV/K in the median, and nine in ten by under 100."}, "notes": ["BoltzTraP2 interpolated the bands from 274 k-points that symmetry leaves distinct, and misses further points near the edges by about 1 meV.", "Each mass is that of one parabolic band with as many holes and the same conductivity or Seebeck coefficient. Those are of the holes alone, and count the undoped crystal's own among them.", "While one sign of carrier conducts, the coefficient depends on how the relaxation time changes with energy, and not on its length. The second set of values has scattering in proportion to the density of states, which in doped crystals missed measurements by more, nearly always falling short, and sometimes had the wrong sign.", "Doping only moves the Fermi level in the static crystal's bands, which is crude at 10²¹ per cm³. Phonon drag and polarons are left out, and whether the crystal can be so doped or so heated isn't calculated."], "caution": "Some of these results are doubtful; see the notes after them.", "values": {"net_doping_per_cm3": [1e+18, 1e+19, 1e+20, 1e+21], "seebeck_coefficient_microvolt_per_K": {"300 K": [666, 467, 269, 83], "600 K": [502, 529, 334, 144], "900 K": [-98, 230, 368, 181]}, "seebeck_coefficient_with_scattering_by_density_of_states_microvolt_per_K": {"300 K": [656, 458, 261, 70], "600 K": [230, 502, 311, 112], "900 K": [-306, -36, 326, 145]}, "seebeck_coefficient_by_axis_microvolt_per_K": {"best conducting": {"300 K": [666, 467, 269, 84], "600 K": [611, 534, 338, 149], "900 K": [111, 376, 375, 185]}, "second": {"300 K": [668, 470, 271, 80], "600 K": [225, 514, 324, 124], "900 K": [-348, -77, 337, 160]}, "third": {"300 K": [649, 451, 254, 68], "600 K": [18, 498, 315, 126], "900 K": [-352, -173, 342, 190]}}, "conductivity_over_relaxation_time_1e18_per_ohm_m_s": {"300 K": [0.013, 0.13, 1.3, 12], "600 K": [0.015, 0.12, 1.2, 11], "900 K": [0.17, 0.19, 1.1, 10]}, "conductivity_over_relaxation_time_by_axis_1e18_per_ohm_m_s": {"best conducting": {"300 K": [0.03, 0.3, 3.0, 28], "600 K": [0.033, 0.28, 2.8, 27], "900 K": [0.28, 0.39, 2.6, 25]}, "second": {"300 K": [0.0077, 0.077, 0.77, 7.4], "600 K": [0.011, 0.071, 0.7, 6.4], "900 K": [0.21, 0.16, 0.6, 5.3]}, "third": {"300 K": [0.00066, 0.0066, 0.064, 0.52], "600 K": [0.0011, 0.0054, 0.052, 0.45], "900 K": [0.023, 0.016, 0.046, 0.41]}}, "undoped_seebeck_coefficient_microvolt_per_K": {"600 K": -194, "900 K": -137}, "undoped_seebeck_coefficient_with_scattering_by_density_of_states_microvolt_per_K": {"600 K": -461, "900 K": -326}, "undoped_seebeck_coefficient_by_axis_microvolt_per_K": {"best conducting": {"600 K": 74, "900 K": 67}, "second": {"600 K": -492, "900 K": -368}, "third": {"600 K": -472, "900 K": -362}}, "undoped_conductivity_over_relaxation_time_1e18_per_ohm_m_s": {"600 K": 0.011, "900 K": 0.18}, "undoped_conductivity_over_relaxation_time_by_axis_1e18_per_ohm_m_s": {"best conducting": {"600 K": 0.017, "900 K": 0.28}, "second": {"600 K": 0.014, "900 K": 0.23}, "third": {"600 K": 0.0017, "900 K": 0.025}}, "undoped_carriers_of_each_sign_per_cm3": {"600 K": 3.2e+17, "900 K": 5.6e+18}, "fermi_level_below_the_valence_band_top_eV": {"300 K": [-0.15, -0.09, -0.02, 0.08], "600 K": [-0.33, -0.21, -0.09, 0.06], "900 K": [-0.4, -0.34, -0.18, 0.03]}, "conductivity_mass_in_electron_masses": {"300 K": [2.2, 2.2, 2.2, 2.3], "600 K": [2.4, 2.4, 2.4, 2.5], "900 K": [2.6, 2.6, 2.6, 2.8]}, "seebeck_mass_in_electron_masses": {"300 K": [3.8, 3.8, 3.7, 2.9], "600 K": [3.1, 3.1, 3.1, 2.9], "900 K": [2.9, 2.9, 2.9, 2.7]}, "highest_power_factor_over_relaxation_time_1e10_W_per_m_K2_s": {"300 K": 12, "600 K": 24, "900 K": 33}, "doping_at_that_power_factor_per_cm3": {"300 K": 3e+20, "600 K": 8e+20, "900 K": 1e+21}, "seebeck_coefficient_at_that_power_factor_microvolt_per_K": {"300 K": 171, "600 K": 164, "900 K": 181}, "gap_of_these_bands_eV": 0.72}, "structure": {"cell": {"a": 6.582, "b": 7.082, "c": 7.017, "beta": 117.35}, "sites": [["Pd", "4e", 0.25, 0.25, 0], ["Se", "4i", 0.1691, 0, 0.3556], ["O", "4i", 0.1136, 0, 0.8655], ["O", "8j", 0.2244, 0.3083, 0.7096]], "relaxed_in": "r²SCAN+rVV10", "starting_structure": "a calculated one from the Materials Project"}, "ground_state": {"method": "r²SCAN+rVV10", "program": "dft", "energy_above_hull_meV_per_atom": 7, "magnetic_order": "none"}, "notes_on_the_results": {"notes": ["The undoped crystal's own electrons and holes change the coefficient by 10 μV/K or more up to 10¹⁸ per cm³ at 600 K and up to 10¹⁹ at 900 K, and the second set's often at heavier doping and lower temperature too. Those values, of which some even have their sign reversed, hang on the gap, and on giving electrons and holes the same relaxation time. r²SCAN usually makes a gap too narrow. HSE06 gives these bands a gap of 2.18 eV.", "The bands have a gap of 0.72 eV, against a gap of 0.74 eV without spin–orbit coupling.", "Within 0.3 eV of their top, the valence bands have maxima at Γ (one valley) and at the zone-boundary point k = (0, 1, 0) (one valley, 0.19 eV lower). Here k is in the reciprocal axes of the conventional cell. Valleys with a barrier of under 15 meV between them count as one.", "The undoped values hang on the gap, and the coefficient above all on the assumption that electrons and holes have the same relaxation time. At 300 K the gap is too wide for the sums to give them.", "The values without an axis are for grains of all orientations side by side. In so low a symmetry the axes are the conductivity's principal ones, which are found anew at each doping and temperature. It can conduct under 5% as well along the third as it does at best, so the coefficient there is of little use, and a few carriers of the other sign can set it.", "The highest power factor is sought among the dopings of 10¹⁷ to 10²¹ per cm³ that give the coefficient the carriers' own sign, and leave the Fermi level within 0.5 eV of the gap. At 900 K it is still rising at one of those limits.", "The remaining notes are on the crystal's structure and ground state.", "In our tests on compounds of Rh, Ir, Pd, Pt or Au with oxygen or a halogen, so narrow a gap in r²SCAN+rVV10 was typically 45 to 65% narrower than HSE06's, which may itself be too wide."]}, "run_times": {"this_property": ["r²SCAN single point, 2 runs (10 atoms): 7 s (64 k-points) and 10 s (288 k-points) on 4 vCPUs (AMD EPYC).", "r²SCAN single point with band energies (10 atoms, 144 k-points, bands at 258 k-points): 8 s on 16 vCPUs (AMD EPYC).", "r²SCAN single point with band energies (10 atoms, 144 k-points, bands at 22 k-points): 7 s on 4 vCPUs (AMD EPYC).", "r²SCAN+SOC single point with band energies, 2 runs (10 atoms, 128 k-points): 18 s (bands at 88 k-points) and 34 s (bands at 210 k-points) on 16 vCPUs (AMD EPYC).", "BoltzTraP2, band interpolation and Boltzmann transport (10 atoms, 7 bands, 274 irreducible k-points): 7 s on 4 vCPUs (AMD EPYC).", "BoltzTraP2, band interpolation and search for valleys (10 atoms, 7 bands, 274 irreducible k-points): 3 s on 4 vCPUs (AMD EPYC).", "Together these used 18 vCPU-minutes."]}}